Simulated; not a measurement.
{"formula": "K2Na4Be2O5", "space_group": "P4_2/mnm", "property": "orbital make-up of the electronic states", "method": {"name": "r²SCAN, with Löwdin's projections of the states", "program": "our DFT code", "known_error": "In our tests on 61 crystals, our DFT code and VASP agreed within 0.05 eV on a centre and 1 point on a share nine times in ten, but another choice of orbitals often changes a share by 10 to 60% of itself, and typically moves a centre by 0.1 eV, or by 0.3 for an early metal's d and 0.7 for a metal's p."}, "notes": ["Our DFT code projects the states on free atoms' orbitals, made orthogonal by Löwdin's method, and our own script averages over energy, so counts and shares are approximate.", "A shell's centre is the mean energy of the middle 80% of its filled states, over all its element's atoms, and its marks are the means around their 10% and 90% points. Its count includes its share of the bonds, so a formally empty shell has one too.", "What a shell has below the lowest energy that is counted, as in the 2s bands of N, O and F, is left out, so its count can be short.", "Energies are from the valence-band top, and states are counted down to −12 eV, or −17 for K 3p. A shell may have gaps between its marks, so its centre is a mean and needn't be a level. Weight in a distant band can pull a mark far out, and the centre too.", "The shares of the highest filled and the lowest empty state are means over any states that are degenerate with them. Those within 0.3 eV can differ, since a flatter band nearby can outweigh that state.", "The remaining notes are on the crystal's structure and ground state.", "The gap in r²SCAN is typically 20 to 30% too narrow, by our tests."], "caution": "Some of these results are doubtful; see the notes after them.", "structure": {"cell": {"a": 5.923, "c": 9.948}, "sites": [["K", "4f", 0.32, 0.32, 0], ["Na", "4d", 0, 0.5, 0.25], ["Na", "4e", 0, 0, 0.2256], ["Be", "4g", 0.1873, 0.8127, 0], ["O", "2a", 0, 0, 0], ["O", "8j", 0.2257, 0.2257, 0.3619]], "relaxed_in": "r²SCAN", "starting_structure": "a calculated one from the Materials Project"}, "values": {"filled_shells": {"K 3p": {"electrons_per_atom": 5.9, "centre_eV": -12.95, "lower_mark_eV": -13.2, "upper_mark_eV": -12.6}, "O 2p": {"electrons_per_atom": 5.2, "centre_eV": -1.4, "lower_mark_eV": -3.1, "upper_mark_eV": -0.3}}, "shares_within_0.3_eV_of_the_valence_band_top_percent": {"O 2p": 97, "the rest": 3}, "shares_within_0.3_eV_of_the_conduction_band_bottom_percent": {"O 2p": 3, "the rest": 97}, "shares_of_the_highest_filled_state_percent": {"O 2p": 98, "the rest": 2}, "shares_of_the_lowest_empty_state_percent": {"the rest": 100}}, "ground_state": {"method": "r²SCAN", "program": "our DFT code", "energy_above_hull_meV_per_atom": 0, "magnetic_order": "none"}, "notes_on_the_results": {"notes": ["The highest energy at which K 3p holds most of the states is −12.49 eV, and the next band begins 8.20 eV above that.", "The rest of the states lies in shells that aren't named, such as most elements' outer s, or in no orbital, as between the atoms. At the conduction-band bottom it is so large that the named shells are a poor description. Most metals' empty p shells aren't projected on, so their neighbours' counts and shares take in part of that weight."]}, "run_times": {"this_property": ["Our DFT code, r²SCAN single point with density of states (26 atoms, 75 k-points, 600-point k-mesh for the density of states): 25 s on 16 vCPUs (AMD EPYC)."]}}